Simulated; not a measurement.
{"formula": "CuInS2", "space_group": "I-42d", "property": "the optical frequencies, with the atoms that move in each", "method": {"name": "lattice dynamics at Γ, starting from the crystal as relaxed in B3LYP", "program": "our DFT code", "run_in": "B3LYP", "as_run": ["Our DFT code calculated the vibrations at Γ by perturbation theory in B3LYP, for the relaxed crystal. The force constants come from a coarser k-mesh than usual, and are corrected by the change that r²SCAN shows between the two."], "in_general": "The harmonic frequencies at the zone centre of the primitive cell are calculated in the ground state's own method and magnetic order, for a metal or an insulator. They leave out the longitudinal shift, anharmonicity and the rest of the zone, so they can't show that a crystal is stable. Against 15 or more crystals' measurements, r²SCAN's and HSE06's highest frequency was typically 2 or 3% off, more if soft. Our DFT code gives the force constants, or VASP the forces on displaced atoms, from which our own scripts take them. The scripts impose the crystal's symmetry and the acoustic sum rule, and find the modes."}, "notes": ["Our DFT code calculated the vibrations at Γ by perturbation theory in B3LYP, for the relaxed crystal. The force constants come from a coarser k-mesh than usual, and are corrected by the change that r²SCAN shows between the two."], "structure": {"cell": {"a": 5.647, "c": 11.36}, "sites": [["Cu", "4a", 0, 0, 0], ["In", "4b", 0, 0, 0.5], ["S", "8d", 0.2319, 0.25, 0.125]], "relaxed_in": "B3LYP", "starting_structure": "a measured one from the Crystallography Open Database"}, "values": {"lowest_optical_vibration_at_Γ_in_cm⁻¹": 71, "highest_vibration_at_Γ_without_the_longitudinal_shift_in_cm⁻¹": 312}, "notes_on_the_results": {"notes": ["Optical vibrations at Γ in cm⁻¹, each with the element that has the largest share of its kinetic energy: 71 (×2, 75% Cu), 78 (59% Cu), 84 (70% Cu), 90 (×2, 57% In), 123 (×2, 55% Cu), 149 (64% In), 202 (77% S), 210 (×2, 83% S), 246 (100% S), 272 (100% S), 273 (×2, 78% S), 303 (88% S), 304 (×2, 88% S), 308 (89% S), 312 (100% S). In a polar crystal these are the transverse frequencies.", "Each element's frequency in cm⁻¹, if one of its atoms moved in every primitive cell, all in step, with the other atoms held, as a root mean square over sites and directions: Cu 100, In 144 and S 256. The root mean square of all the frequencies at Γ, with the three acoustic ones as zero, is 201 cm⁻¹."]}, "run_times": {"this_calculation": ["Our DFT code, B3LYP DFPT Γ-point phonons with their ground state (8 atoms, 32 k-points): 4.8 min on 16 vCPUs (AMD EPYC).", "Our DFT code, r²SCAN DFPT Γ-point phonons with their ground state (8 atoms, 32 k-points): 2.6 min on 4 vCPUs (AMD EPYC).", "Our DFT code, r²SCAN DFPT Γ-point phonons with their ground state (8 atoms, 200 k-points): 2.2 min on 16 vCPUs (AMD EPYC).", "Together these used 2.1 vCPU-hours."]}}